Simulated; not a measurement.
{"formula": "Pd3TlH", "space_group": "Pm-3m", "property": "orbital make-up of the electronic states", "method": {"name": "r²SCAN, with Löwdin's projections of the states", "program": "our DFT code", "known_error": "In our tests on 61 crystals, our DFT code and VASP agreed within 0.05 eV on a centre and 1 point on a share nine times in ten, but another choice of orbitals often changes a share by 10 to 60% of itself, and typically moves a centre by 0.1 eV, or by 0.3 for an early metal's d and 0.7 for a metal's p."}, "notes": ["Our DFT code projects the states on free atoms' orbitals, made orthogonal by Löwdin's method, and our own script averages over energy, so counts and shares are approximate.", "A shell's centre is the mean energy of the middle 80% of its filled states, over all its element's atoms, and its marks are the means around their 10% and 90% points. Its count includes its share of the bonds, so a formally empty shell has one too.", "Energies are from the Fermi level, and states are counted down to −12 eV, or −17 for Tl 6s and Tl 6p. A shell may have gaps between its marks, so its centre is a mean and needn't be a level. Weight in a distant band can pull a mark far out, and the centre too.", "Densities of states are of both spins, and are converged to about 5%, except beside narrow peaks and in dips. Those at the Fermi level are averaged over about 0.1 eV, so beside a steep edge they take in its tail.", "The rest of the states lies in shells that aren't named, such as most elements' outer s, or in no orbital, as between the atoms. Most metals' empty p shells aren't projected on, so their neighbours' counts and shares take in part of that weight.", "These states are calculated without spin–orbit coupling, which would split Tl 6p."], "values": {"filled_shells": {"Pd 4d": {"electrons_per_atom": 9.4, "centre_eV": -2.7, "lower_mark_eV": -4.7, "upper_mark_eV": -1.1}, "Tl 6s": {"electrons_per_atom": 1.4, "centre_eV": -6.77, "lower_mark_eV": -8.6, "upper_mark_eV": -0.9}, "Tl 6p": {"electrons_per_atom": 1.8, "centre_eV": -3.68, "lower_mark_eV": -6.3, "upper_mark_eV": -1.4}, "H 1s": {"electrons_per_atom": 1.1, "centre_eV": -7.0, "lower_mark_eV": -8.5, "upper_mark_eV": -2.4}}, "states_at_the_fermi_level_per_eV_per_atom": 0.079, "mean_states_per_eV_per_atom_in_ranges_from_the_fermi_level": {"−1.5 to 0 eV": 0.72, "−0.3 to 0 eV": 0.09, "0 to 0.3 eV": 0.074, "0 to 1.5 eV": 0.23}, "shares_at_the_fermi_level_percent": {"Pd 4d": 42, "Tl 6p": 36, "Tl 6s": 11, "H 1s": 3, "the rest": 8}, "states_at_the_fermi_level_per_eV_per_atom_of_its_element": {"Pd 4d": 0.056, "Tl 6s": 0.042, "Tl 6p": 0.14, "H 1s": 0.013}}, "structure": {"cell": {"a": 4.091}, "sites": [["Pd", "3c", 0, 0.5, 0.5], ["Tl", "1a", 0, 0, 0], ["H", "1b", 0.5, 0.5, 0.5]], "relaxed_in": "r²SCAN", "starting_structure": "a calculated one from the Materials Project"}, "ground_state": {"method": "r²SCAN", "program": "our DFT code", "energy_above_hull_meV_per_atom": 0, "magnetic_order": "none"}, "notes_on_the_results": {"notes": ["Within 1.5 eV of the Fermi level the density of states, per eV and atom and averaged over about 0.1 eV, is highest (1.63) at the lower end of that range. Within 1.5 eV of the Fermi level it is lowest (0.074) at +0.05 eV."]}, "run_times": {"this_property": ["Our DFT code, r²SCAN single point with density of states (5 atoms, 9×9×9 k-mesh, 16×16×16 k-mesh for the density of states): 9 s on 4 vCPUs (AMD EPYC)."]}}